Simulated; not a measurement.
{"formula": "Sc3Pd2Ga7", "space_group": "Cmmm", "property": "electric field gradients and quadrupole couplings", "method": {"name": "r²SCAN", "program": "our DFT code", "known_error": "In our tests on 74 crystals, 83 quadrupole couplings of various elements lay typically 10% from the measured ones, and within 25% four times in five, though small ones can be far off."}, "notes": ["The gradients are for atoms at rest. Vzz is the tensor's principal value of largest size. A coupling is the size of eQVzz/h, for the isotope's tabulated quadrupole moment Q (Stone, IAEA, INDC(NDS)-0833, 2021). A site's number counts its element's sites in the structure's order.", "The gradient at Pd is what is left of large parts that cancel. In our repeats of gradients over 0.3 × 10²¹ V/m² that passed our other checks, our DFT code's and VASP's sizes differed by over a quarter at 3 of 36 sites of Pd and 12 of 55 of Pt."], "caution": "Some of these results are doubtful; see the notes after them.", "structure": {"cell": {"a": 4.043, "b": 26.202, "c": 3.997}, "sites": [["Sc", "2a", 0, 0, 0], ["Sc", "4j", 0, 0.3156, 0.5], ["Pd", "4i", 0, 0.133, 0], ["Ga", "2c", 0.5, 0, 0.5], ["Ga", "4i", 0, 0.225, 0], ["Ga", "4i", 0, 0.4213, 0], ["Ga", "4j", 0, 0.0781, 0.5]], "relaxed_in": "r²SCAN", "starting_structure": "a calculated one from the Alexandria database"}, "values": {"sites": {"Sc1": {"Vzz_1e21_V_per_m2": 0.58, "asymmetry": 0.73, "isotope": "45Sc", "quadrupole_coupling_size_MHz": 3.07, "highest_NQR_line_MHz": 0.621}, "Sc2": {"Vzz_1e21_V_per_m2": 0.93, "asymmetry": 0.18, "isotope": "45Sc", "quadrupole_coupling_size_MHz": 4.94, "highest_NQR_line_MHz": 1.06}, "Pd": {"Vzz_1e21_V_per_m2": -4.29, "asymmetry": 0.01, "isotope": "105Pd", "quadrupole_coupling_size_MHz": 68.5, "highest_NQR_line_MHz": 20.5}, "Ga1": {"Vzz_1e21_V_per_m2": 5.27, "asymmetry": 0.04, "Vzz_axis": "along b", "isotope": "69Ga", "quadrupole_coupling_size_MHz": 21.8, "highest_NQR_line_MHz": 10.9}, "Ga2": {"Vzz_1e21_V_per_m2": 4.76, "asymmetry": 0.92, "Vzz_axis": "along c", "isotope": "69Ga", "quadrupole_coupling_size_MHz": 19.7, "highest_NQR_line_MHz": 11.1}, "Ga3": {"Vzz_1e21_V_per_m2": 8.75, "asymmetry": 0.19, "Vzz_axis": "along c", "isotope": "69Ga", "quadrupole_coupling_size_MHz": 36.2, "highest_NQR_line_MHz": 18.2}, "Ga4": {"Vzz_1e21_V_per_m2": 9.08, "asymmetry": 0.29, "Vzz_axis": "along a", "isotope": "69Ga", "quadrupole_coupling_size_MHz": 37.5, "highest_NQR_line_MHz": 19.0}}}, "ground_state": {"method": "r²SCAN", "program": "our DFT code", "energy_above_hull_meV_per_atom": 81, "magnetic_order": "none"}, "notes_on_the_results": {"notes": ["By Löwdin's projections, Ga1's p orbital along the axis of Vzz holds 0.63 electrons, and the two across it 0.78 each on average; Ga3's p orbital along the axis of Vzz holds 0.62 electrons, and the two across it 0.81 each on average; Ga4's p orbital along the axis of Vzz holds 0.63 electrons, and the two across it 0.81 each on average. These counts move charge from anions to cations, so they compare only between sites with like neighbours, and to about 0.03 electron. In our tests an imbalance of under 0.2 electron followed the gradient poorly.", "At Sc1, Sc2 and Pd, a coarser mesh of k-points may change the gradient by up to a quarter, or by 0.04 × 10²¹ V/m² where it is small.", "Where the asymmetry is near 1, Vzz's sign and axis say little."]}, "run_times": {"this_property": ["Our DFT code, r²SCAN single point with electric field gradients, 2 runs (12 atoms): 20 s (440 k-points) and 25 s (960 k-points) on 16 vCPUs (Intel Xeon).", "Our DFT code, r²SCAN single point (12 atoms, 440 k-points): 29 s on 16 vCPUs (Intel Xeon).", "Together these used 20 vCPU-minutes."]}}